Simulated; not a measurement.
{"formula": "NaBaAsF6", "space_group": "P312", "property": "band gap", "method": {"name": "HSE06, without phonons or spin–orbit coupling, but for the values that name the coupling", "program": "dft"}, "notes": ["HSE06's band edges were sought on its k-mesh, at points where the ground state's bands lie at or near their edges, and where its own levels pointed to a narrower gap. So a place that symmetry doesn't fix is usually taken from those bands, and is only rough.", "Coordinates of k are in the reciprocal axes of the conventional cell."], "structure": {"cell": {"a": 5.705, "c": 5.519}, "sites": [["Na", "1a", 0, 0, 0], ["Ba", "1d", "1/3", "2/3", 0.5], ["As", "1e", "2/3", "1/3", 0], ["F", "6l", 0.361, 0.0448, 0.7886]], "relaxed_in": "r²SCAN", "starting_structure": "a calculated one from the Alexandria database"}, "values": {"band_gap_eV": 5.91, "gap_type": "indirect", "valence_top_at": "near k = (0.34, 0.33, 0.21)", "conduction_bottom_at": "A", "least_direct_gap_eV": 5.94, "least_direct_gap_at": "A", "band_gap_with_spin_orbit_eV": 5.88}, "ground_state": {"method": "r²SCAN", "program": "dft", "energy_above_hull_meV_per_atom": 116, "band_gap_eV": 4.95, "magnetic_order": "none"}, "notes_on_the_results": {"notes": ["The gap with spin–orbit coupling is HSE06's, less the 0.03 eV that the coupling takes from the gap in r²SCAN on this structure."], "on_the_method": {"known_error": "In our tests on ten ionic halides to which it gave 4 to 6 eV, HSE06 was 1.1 to 2.6 eV narrower than the measured band gap."}}, "run_times": {"this_property": ["HSE06 single point with band energies (9 atoms, 4×4×4 k-mesh, bands at 2 k-points): 29 s on 16 vCPUs (Intel Xeon).", "r²SCAN+SOC single point with band energies (9 atoms, 4×4×4 k-mesh, with a search for the band edges over many further k-points): 16 s on 16 vCPUs (Intel Xeon).", "Together these used 12 vCPU-minutes.", "Of these, the runs added for a study of the band edges with spin–orbit coupling (methods run: r²SCAN+SOC) used 4.3 vCPU-minutes.", "A calculation may also rest on runs that weren't added for it."]}}